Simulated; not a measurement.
{"formula": "Zn(C2NF3)2(AsF6)2", "space_group": "P2_1/c", "property": "spin–orbit splittings at the band edges", "method": {"name": "r²SCAN with spin–orbit coupling", "program": "dft", "known_error": "In our tests on 11 semiconductors with no atom heavier than tellurium, r²SCAN's split-off energies were typically 5% under the measured ones (in Carrier and Wei, arXiv:cond-mat/0403409), while its gaps are usually too narrow, and its spin splittings have had only one test against measurement (Sakano et al., arXiv:1205.3005)."}, "notes": ["The bands, and so the gap, were made self-consistent with spin–orbit coupling, with no atom moved.", "The crystal has an inversion, which with time reversal keeps every level twofold, so no band's spins are split.", "The remaining notes are on the crystal's structure and ground state.", "The gap of a halide in r²SCAN+rVV10 is typically 25 to 35% too narrow, by our tests."], "values": {"r²SCAN_gap_without_the_coupling_eV": 6.48, "r²SCAN_gap_with_the_coupling_eV": 6.48, "valence_top_at": "Γ", "conduction_bottom_at": "Γ", "valence_spin_splitting_meV": 0, "valence_spin_splitting_coefficient_α_eV_Å": 0, "conduction_spin_splitting_meV": 0, "conduction_spin_splitting_coefficient_α_eV_Å": 0}, "structure": {"cell": {"a": 10.945, "b": 6.428, "c": 10.304, "beta": 103.04}, "sites": [["Zn", "2a", 0, 0, 0], ["C", "4e", 0.2604, 0.2073, 0.0823], ["C", "4e", 0.3954, 0.2395, 0.6378], ["As", "4e", 0.1912, 0.7544, 0.2989], ["N", "4e", 0.1594, 0.1581, 0.0385], ["F", "4e", 0.0546, 0.688, 0.3583], ["F", "4e", 0.0869, 0.7227, 0.6384], ["F", "4e", 0.1628, 0.4887, 0.8278], ["F", "4e", 0.2065, 0.4951, 0.263], ["F", "4e", 0.2823, 0.7233, 0.4562], ["F", "4e", 0.3165, 0.6786, 0.7326], ["F", "4e", 0.4189, 0.0513, 0.5976], ["F", "4e", 0.4193, 0.2461, 0.7695], ["F", "4e", 0.4655, 0.1217, 0.093]], "relaxed_in": "r²SCAN+rVV10", "starting_structure": "a calculated one from the Materials Cloud three-dimensional crystals database, as copied in the data set Massive Atomic Diversity"}, "ground_state": {"method": "r²SCAN+rVV10", "program": "dft", "energy_above_hull_meV_per_atom": 150, "magnetic_order": "none"}, "notes_on_the_results": {"notes": ["Without the coupling, neither edge is a threefold level that lies clear of the other bands, so no split-off energy is given."]}, "run_times": {"this_property": ["r²SCAN single point, 2 runs (54 atoms): 9 s (18 k-points) and 17 s (54 k-points) on 16 vCPUs (AMD EPYC).", "r²SCAN single point with band energies, 2 runs (54 atoms, 18 k-points): 19 s (bands at 22 k-points) and 23 s (bands at 46 k-points) on 16 vCPUs (AMD EPYC).", "r²SCAN+SOC single point with band energies (54 atoms, 18 k-points, with a search for the band edges over many further k-points): 48 s on 16 vCPUs (AMD EPYC).", "Together these used 31 vCPU-minutes."]}}